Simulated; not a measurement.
{"formula": "Sr3MgPtO6", "space_group": "R-3c", "property": "point defect", "of": {"defect": "N on O's site"}, "method": {"name": "HSE06 supercell at one k-point, with the atoms held where r²SCAN left them after a search in PBEsol, and corrected for its size", "program": "VASP 6.6.1, with our DFT code for the band gap and the permittivities, and pydefect 0.10.1 for the correction"}, "notes": ["Charges from +1 to −1 were calculated, in a supercell of 66 atoms whose images lie 9.6 Å apart. There, at one mean-value k-point, away from Γ, VASP relaxed nine defect structures with PBEsol, and then, with r²SCAN, the best at each charge that the defect held. A relaxation stops, often at its first step in the second functional, once it is predicted to gain under 4 meV more in the first or 8 meV in the second, and that gain is counted. One that runs out of steps may have up to 50 meV left. The size correction (after Kumagai and Oba) uses a static permittivity of 11.6 to 11.9 by axis.", "Each charge's spin was chosen at a k-point that splits degenerate levels, and in PBEsol unless another came close there, so a higher one may be the true one. Only the nearest neighbours are listed, so longer bonds may be left out.", "In such a compound of Pt, HSE06's gap may be too wide as well as too narrow, and the levels' depths err with it.", "The remaining notes are on the crystal's structure and ground state.", "In our tests on compounds of Rh, Ir, Pd, Pt or Au with oxygen or a halogen, the gap in r²SCAN was typically 30 to 50% narrower than HSE06's, which may itself be too wide."], "structure": {"cell": {"a": 9.637, "c": 11.114}, "sites": [["Sr", "18e", 0.3655, 0, 0.25], ["Mg", "6a", 0, 0, 0.25], ["Pt", "6b", 0, 0, 0], ["O", "36f", 0.0211, 0.1724, 0.3841]], "relaxed_in": "r²SCAN", "starting_structure": "a measured one from the Crystallography Open Database"}, "values": {"host_band_gap_eV": 4.49, "stable_charges": [1, 0, -1], "transition_levels": [{"charges": "+1/0", "above_valence_band_eV": 0.86, "below_conduction_band_eV": 3.63}, {"charges": "0/-1", "above_valence_band_eV": 2.07, "below_conduction_band_eV": 2.42}]}, "ground_state": {"method": "r²SCAN", "program": "our DFT code", "energy_above_hull_meV_per_atom": 0, "magnetic_order": "none"}, "notes_on_the_results": {"notes": ["VASP then ran HSE06 on three of the defect's structures and on the perfect cell, with the atoms held. Those are the states that were stable in r²SCAN or might become so, and the hybrid hasn't tested any other charge. The valence-band top is the perfect cell's highest level, moved by r²SCAN's step from its k-point to the true top, and the gap of 4.5 eV is HSE06's by our DFT code. These values leave out spin–orbit coupling, which narrows the ground state's gap by 0.07 eV.", "As the Fermi level rises through the gap, the defect's charge goes from +1 to 0, then −1. (+1/0) lies 0.86 eV above the valence-band top and 3.63 eV below the conduction-band bottom. (0/−1) lies 2.07 eV above the valence-band top and 2.42 eV below the conduction-band bottom.", "Counting from the valence-band top, the study from r²SCAN's energies, in the same gap, has (+1/0) at 1.09 eV; (0/−1) at 2.12 eV.", "At a charge of −1, it has 1 Pt at 2.04 Å, 1 Mg at 2.13 Å and 4 Sr at 2.40 to 2.66 Å, where O had 1 Pt at 2.03 Å, 1 Mg at 2.16 Å and 4 Sr at 2.47 to 2.72 Å. At a charge of 0, with one unpaired electron and 76% of the atoms' spin on one N, it has 1 Pt at 1.96 Å, 1 Mg at 2.23 Å and 4 Sr at 2.55 to 2.78 Å, where O had 1 Pt at 2.03 Å, 1 Mg at 2.16 Å and 4 Sr at 2.47 to 2.72 Å. At a charge of +1, with two unpaired electrons and 86% of the atoms' spin on one N and one Pt, it has 1 Pt at 1.87 Å, 1 Mg at 2.36 Å and 4 Sr at 2.63 to 2.81 Å, where O had 1 Pt at 2.03 Å, 1 Mg at 2.16 Å and 4 Sr at 2.47 to 2.72 Å."], "on_the_method": {"known_error": "Only two deep acceptors' levels were checked, which were 0.06 and 0.13 eV deeper than measured."}}, "run_times": {"this_property": ["Our DFT code, r²SCAN single point (22 atoms, 32 k-points): 12 s on 4 vCPUs (AMD EPYC).", "Our DFT code, HSE06 single point with band energies (22 atoms, 3×3×3 k-mesh, bands at 3 k-points): 65 s on 16 vCPUs (AMD EPYC).", "Our DFT code, r²SCAN single point with band energies (22 atoms, 80 k-points, bands at 4 k-points): 21 s on 4 vCPUs (AMD EPYC).", "Our DFT code, r²SCAN DFPT Γ-point phonons, permittivity and Born charges with their ground state (22 atoms, 32 k-points, further k-points of its own for the field's response): 38 s on 16 vCPUs (AMD EPYC).", "pydefect, finite-size charge corrections, 11 runs: 2 to 3 s each on 4 vCPUs (AMD EPYC), summing to 24 s.", "Its runs, timed or not, include those on the perfect crystal, and the semilocal search for the defect's structures."]}}